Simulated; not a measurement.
{"material": "amorphous SiO₂/largely crystalline HfO₂ with an oxide layer of Sr", "family": "dipole layers between amorphous silica and largely crystalline hafnia", "design": {"dopant": "Sr", "codopant": null, "share": 50}, "added_cations_1e14_per_cm2": {"Sr": 7.26}, "method": "Learned potentials made this structure. NEP89 quenched the two films, and PET-MAD relaxed them, and then, with every mass set to 25 u, melted the middle of the stack at 5000 K, held it at 3200 K for 4.5 ps, cooled it to 1400 K in 9 ps and then to 100 K, and relaxed it. r²SCAN at 500 eV (PAW, Γ point, dipole correction) then relaxed it for up to 12 steps, towards 0.12 eV/Å. Atoms tagged 0 stayed where the potentials put them, and those tagged 2 moved as one body. The undoped stacks' and crystalline oxides' values were calculated beforehand in the DFT code, with the same PAW files. A threshold shift is the vacuum step of a blank, which is the same stack with a layer of HfO₂, less this stack's.", "check_against_measurements": "This method missed its check: for six elements, differences between mean shifts were 0.32 V off, where 0.25 was allowed and predicting no change gives 0.44. That supports a large change's direction, and not its size. The other quantities are unchecked. Measured with Sr alone, in other stacks: the most negative of five caps of unknown dose (Kirsch et al., Applied Physics Letters, 2008), whose shifts were 0.25 to 0.6 V in size (Sivasubramani et al., VLSI Symposium 2007).", "limits": "There is no silicon channel, gate metal or fixed charge, and the layer was put at the interface by hand. The potentials have no explicit long-range electrostatics. PET-MAD's energies favour large dipoles more than r²SCAN's do, so it probably exaggerates differences between layers. The slab's free faces can set its gap. The melt's height is fixed by an assumed volume for each oxide, which the added thickness mostly repeats.", "note": "This is one small glass. Its step scatters from glass to glass by 0.6 to 1.2 V, depending on the layer, so only the mean of many is a prediction. A state's shares are as the DFT code divides it among the atoms, and another division would give other shares.", "zero_of_the_shifts": "The blank only adds HfO₂ to HfO₂, which should shift nothing, yet its vacuum step lies 0.26 ± 0.05 V from that of the stack with no layer, for an unknown cause. So the zero of these shifts is unsure by about that much, and those from the blank were mostly more negative than the measured ones.", "threshold_shift_of_all_cells_V": {"mean": -1.185, "standard_error": 0.085, "cells": 127, "mean_from_the_stack_with_no_layer": -0.909}, "r2SCAN": {"vacuum_step_hafnia_less_silica_eV": 2.137, "slab_gap_eV": 2.442, "highest_filled_state_shares": {"O": 0.94, "Si": 0.0, "Hf": 0.06, "Sr": 0.0}, "lowest_empty_state_shares": {"O": 0.65, "Si": 0.29, "Hf": 0.0, "Sr": 0.05}, "threshold_shift_V": -2.591, "largest_force_left_eV_per_angstrom": 0.116, "dopants": {"Sr": {"effective_coordination_number": 4.95, "oxygen_bond_angstrom": 2.488, "share_of_its_oxygens_on_Si": 0.57, "share_of_its_oxygens_on_Hf": 0.49}}, "Si_O_Si_bridges": 43, "oxygens_on_one_Si": 11, "O_O_bonds": 0}, "structure_from_the_learned_potentials": {"cell_angstrom": [10.5, 10.5, 29.0], "elements": "O O Si Si Si O O O Si O O Si O O Si O Si O Si Si O O O O O Si O Si O O O O Si O Si Si O O Si O O O O Si O O O O O O Si O O Si O O O O O O Si O Si O Si Si O O O Si Si O O O O O O O Hf O O Hf O Hf O Hf Hf O Hf O Hf Hf O O Hf O O O Hf O O O O O O Hf O O Hf O O Hf O O Hf O Hf O Hf O Hf Hf Hf O Hf O Hf O O O Hf O O O O O O O O O Hf O O Hf O Sr O O O Sr Sr Sr Sr Sr O O Sr O Sr O", "tags": "1110001110011001101110100001111000000010001001111010111100111110101110002211112111212211122112112221222112211121111121111221221112121211221111121111111111111111", "positions_angstrom": [[5.223, 10.431, 10.936], [9.744, 0.816, 10.369], [0.953, 6.992, 10.854], [5.177, 0.056, 6.747], [10.236, 8.836, 7.132], [8.065, 0.122, 8.446], [2.384, 5.675, 14.444], [2.061, 0.15, 10.511], [5.063, 2.374, 13.742], [1.141, 4.42, 7.526], [4.697, 5.555, 5.566], [1.234, 5.365, 13.4], [1.6, 1.102, 12.83], [2.021, 5.082, 5.161], [1.091, 3.98, 5.96], [0.7, 9.237, 13.133], [4.871, 10.086, 12.528], [6.965, 6.523, 6.709], [9.13, 10.116, 9.591], [4.874, 5.392, 9.227], [1.746, 8.353, 11.025], [5.476, 10.496, 8.31], [8.116, 6.722, 9.135], [4.266, 1.364, 6.348], [8.49, 2.088, 6.717], [3.159, 6.142, 5.692], [2.283, 10.496, 5.376], [5.339, 0.976, 9.681], [1.201, 6.4, 9.322], [1.511, 2.745, 9.942], [4.883, 6.939, 9.388], [9.384, 10.019, 6.337], [2.674, 8.983, 5.89], [4.204, 9.258, 6.467], [2.622, 1.268, 6.36], [8.585, 3.684, 6.373], [8.774, 4.814, 7.554], [2.877, 6.382, 7.279], [2.269, 1.426, 9.528], [6.706, 0.15, 6.14], [2.934, 7.616, 5.008], [1.292, 8.655, 6.721], [1.141, 3.717, 13.135], [8.154, 0.487, 6.868], [1.854, 2.555, 5.781], [8.292, 9.036, 10.468], [3.285, 4.814, 9.198], [5.455, 4.55, 10.488], [7.932, 3.808, 11.391], [9.471, 7.399, 6.94], [6.476, 3.383, 11.038], [7.084, 4.106, 5.782], [7.287, 6.992, 11.683], [1.825, 2.349, 13.83], [6.46, 2.116, 9.924], [5.706, 8.796, 12.921], [10.009, 3.853, 5.527], [5.543, 4.683, 7.93], [3.319, 9.704, 12.605], [9.862, 6.991, 11.083], [8.371, 7.432, 10.582], [8.031, 6.991, 18.672], [1.752, 10.014, 12.125], [2.164, 1.002, 7.92], [6.925, 7.731, 13.113], [2.068, 5.464, 8.342], [10.339, 6.039, 13.882], [3.909, 1.764, 9.649], [5.516, 2.891, 12.266], [8.352, 6.4, 7.572], [6.032, 5.204, 6.456], [10.206, 9.215, 8.713], [9.404, 3.273, 22.348], [1.898, 10.133, 21.729], [10.057, 1.635, 20.394], [7.426, 4.605, 17.13], [4.005, 8.919, 16.491], [9.804, 3.284, 18.34], [3.34, 8.534, 22.177], [2.867, 8.121, 20.251], [5.179, 3.535, 19.015], [9.441, 8.133, 17.544], [9.982, 8.617, 23.992], [5.953, 3.518, 21.118], [1.928, 1.538, 23.654], [3.109, 1.497, 21.991], [9.999, 8.056, 14.381], [4.938, 5.512, 20.92], [5.863, 3.287, 16.987], [4.158, 3.315, 22.143], [8.715, 1.354, 22.143], [0.754, 10.426, 19.96], [2.728, 10.371, 18.606], [6.839, 4.689, 22.888], [6.107, 10.498, 21.053], [4.562, 1.622, 17.044], [9.795, 6.967, 22.106], [7.241, 7.68, 23.919], [5.966, 6.553, 22.967], [5.44, 9.429, 19.216], [9.909, 10.108, 21.852], [1.533, 3.489, 21.854], [2.009, 8.585, 23.807], [6.791, 2.08, 22.133], [7.558, 1.094, 19.976], [0.655, 6.86, 23.567], [1.752, 6.749, 21.869], [2.072, 1.63, 20.255], [6.549, 7.64, 19.903], [5.147, 6.955, 18.505], [1.921, 4.964, 23.877], [3.613, 1.758, 18.78], [2.44, 5.048, 20.124], [0.177, 0.563, 18.154], [8.757, 1.263, 18.432], [3.462, 2.709, 13.71], [8.748, 5.177, 22.108], [7.72, 9.054, 20.493], [0.783, 3.291, 19.869], [8.365, 9.823, 17.633], [1.175, 6.726, 19.72], [3.052, 5.11, 22.168], [0.54, 3.322, 23.548], [2.575, 6.696, 18.123], [8.411, 8.476, 22.514], [9.924, 1.356, 23.835], [3.753, 8.565, 18.43], [10.247, 5.091, 20.346], [0.288, 8.772, 16.05], [7.408, 10.27, 22.511], [4.066, 5.31, 18.866], [9.945, 5.147, 23.888], [7.446, 6.756, 21.52], [5.425, 8.325, 21.73], [7.684, 4.397, 20.289], [8.822, 7.197, 15.865], [3.97, 6.7, 23.229], [4.336, 10.458, 22.415], [7.335, 1.875, 17.165], [0.245, 8.519, 19.301], [8.729, 5.028, 18.652], [4.74, 1.508, 20.415], [4.317, 4.749, 16.889], [0.716, 10.206, 23.441], [6.369, 6.631, 14.132], [6.176, 10.268, 16.648], [1.408, 2.269, 15.344], [10.444, 6.141, 18.032], [1.588, 5.831, 11.842], [1.799, 0.064, 16.307], [3.507, 8.739, 9.403], [9.63, 3.058, 9.946], [8.014, 5.108, 14.819], [3.152, 3.776, 11.396], [5.253, 0.74, 13.634], [2.276, 3.244, 18.387], [4.32, 6.743, 15.447], [5.898, 3.117, 14.878], [1.554, 4.561, 16.578], [8.246, 8.543, 13.578]]}, "structure_after_r2SCAN": {"cell_angstrom": [10.5, 10.5, 29.0], "elements": "O O Si Si Si O O O Si O O Si O O Si O Si O Si Si O O O O O Si O Si O O O O Si O Si Si O O Si O O O O Si O O O O O O Si O O Si O O O O O O Si O Si O Si Si O O O Si Si O O O O O O O Hf O O Hf O Hf O Hf Hf O Hf O Hf Hf O O Hf O O O Hf O O O O O O Hf O O Hf O O Hf O O Hf O Hf O Hf O Hf Hf Hf O Hf O Hf O O O Hf O O O O O O O O O Hf O O Hf O Sr O O O Sr Sr Sr Sr Sr O O Sr O Sr O", "tags": "1110001110011001101110100001111000000010001001111010111100111110101110002211112111212211122112112221222112211121111121111221221112121211221111121111111111111111", "positions_angstrom": [[5.137, 10.234, 10.884], [9.696, 0.569, 10.543], [0.895, 6.88, 10.837], [5.177, 0.056, 6.747], [10.236, 8.836, 7.132], [8.065, 0.122, 8.446], [2.399, 5.277, 14.26], [2.031, -0.017, 10.405], [4.952, 2.049, 13.659], [1.141, 4.42, 7.526], [4.697, 5.555, 5.566], [1.167, 5.104, 13.303], [1.303, 0.9, 12.617], [2.021, 5.082, 5.161], [1.091, 3.98, 5.96], [0.582, 8.995, 13.065], [4.766, 9.829, 12.462], [6.965, 6.523, 6.709], [9.064, 10.024, 9.595], [4.886, 5.317, 9.264], [1.725, 8.224, 11.022], [5.476, 10.496, 8.31], [8.075, 6.672, 9.116], [4.266, 1.364, 6.348], [8.49, 2.088, 6.717], [3.159, 6.142, 5.692], [2.283, 10.496, 5.376], [5.314, 0.874, 9.725], [1.191, 6.417, 9.282], [1.524, 2.642, 10.014], [4.878, 6.86, 9.47], [9.384, 10.019, 6.337], [2.674, 8.983, 5.89], [4.204, 9.258, 6.467], [2.622, 1.268, 6.36], [8.585, 3.684, 6.373], [8.774, 4.814, 7.554], [2.877, 6.382, 7.279], [2.267, 1.334, 9.544], [6.706, 0.15, 6.14], [2.934, 7.616, 5.008], [1.292, 8.655, 6.721], [1.041, 3.442, 13.008], [8.154, 0.487, 6.868], [1.854, 2.555, 5.781], [8.162, 8.936, 10.39], [3.274, 4.787, 9.207], [5.486, 4.418, 10.481], [7.783, 3.596, 11.763], [9.471, 7.399, 6.94], [6.413, 3.211, 11.118], [7.084, 4.106, 5.782], [7.242, 6.811, 11.623], [1.695, 2.021, 13.706], [6.469, 1.968, 10.001], [5.508, 8.465, 12.777], [10.009, 3.853, 5.527], [5.543, 4.683, 7.93], [3.189, 9.631, 12.59], [9.81, 6.951, 11.058], [8.303, 7.35, 10.563], [8.029, 6.377, 18.476], [1.62, 9.777, 12.033], [2.164, 1.002, 7.92], [6.78, 7.473, 13.061], [2.068, 5.464, 8.342], [10.272, 5.747, 13.752], [3.902, 1.684, 9.684], [5.303, 2.662, 12.186], [8.352, 6.4, 7.572], [6.032, 5.204, 6.456], [10.206, 9.215, 8.713], [9.398, 2.627, 22.13], [1.892, 9.488, 21.511], [10.028, 1.001, 20.173], [7.404, 4.038, 16.932], [3.978, 8.378, 16.297], [9.754, 2.655, 18.136], [3.335, 7.888, 21.959], [2.867, 7.474, 20.031], [5.148, 2.908, 18.829], [9.392, 7.587, 17.449], [9.976, 7.972, 23.774], [5.964, 2.864, 20.939], [1.923, 0.893, 23.436], [3.104, 0.851, 21.773], [9.835, 7.734, 14.306], [4.938, 4.904, 20.694], [5.855, 2.704, 16.856], [4.152, 2.67, 21.925], [8.709, 0.709, 21.925], [0.732, 9.807, 19.772], [2.696, 9.767, 18.396], [6.833, 4.044, 22.67], [6.085, 9.863, 20.853], [4.527, 1.042, 16.815], [9.789, 6.322, 21.888], [7.235, 7.034, 23.701], [5.96, 5.908, 22.749], [5.411, 8.815, 19.015], [9.903, 9.463, 21.634], [1.527, 2.844, 21.636], [2.004, 7.939, 23.589], [6.78, 1.429, 21.939], [7.517, 0.487, 19.765], [0.649, 6.214, 23.349], [1.746, 6.103, 21.651], [2.052, 1.003, 20.05], [6.52, 7.02, 19.701], [5.152, 6.364, 18.232], [1.915, 4.319, 23.659], [3.586, 1.153, 18.571], [2.424, 4.4, 19.875], [0.132, -0.083, 17.956], [8.729, 0.672, 18.236], [3.33, 2.297, 13.609], [8.742, 4.531, 21.89], [7.707, 8.422, 20.26], [0.759, 2.646, 19.66], [8.298, 9.24, 17.445], [1.165, 6.096, 19.521], [3.046, 4.464, 21.95], [0.535, 2.676, 23.33], [2.577, 6.099, 17.903], [8.405, 7.831, 22.296], [9.918, 0.711, 23.617], [3.729, 7.987, 18.232], [10.24, 4.466, 20.122], [0.235, 8.287, 15.926], [7.402, 9.624, 22.293], [4.082, 4.729, 18.7], [9.939, 4.502, 23.67], [7.432, 6.114, 21.296], [5.419, 7.679, 21.512], [7.673, 3.753, 20.066], [8.714, 6.767, 15.684], [3.964, 6.055, 23.011], [4.33, 9.812, 22.197], [7.307, 1.287, 16.947], [0.232, 7.888, 19.122], [8.728, 4.414, 18.461], [4.709, 0.862, 20.201], [4.252, 4.123, 16.743], [0.71, 9.561, 23.223], [6.265, 6.294, 13.998], [6.155, 9.676, 16.423], [1.216, 1.869, 15.184], [10.432, 5.532, 17.804], [1.478, 5.636, 11.747], [1.762, -0.413, 16.133], [3.473, 8.637, 9.349], [9.921, 2.679, 11.194], [7.899, 4.693, 14.653], [3.185, 3.71, 11.419], [5.26, 0.448, 13.541], [2.18, 2.542, 18.137], [4.334, 6.168, 15.45], [5.819, 2.802, 14.743], [1.544, 4.077, 16.466], [8.031, 8.35, 13.592]]}, "run_times": ["melt and quench of 2 cells with the learned potential PET-MAD, 64 runs (160 atoms): 2,060 to 5,392 s each on 4 vCPUs (AMD EPYC, Intel Xeon).", "r²SCAN relaxation, 127 runs (160 atoms): 83 to 706 s each on 16 vCPUs (AMD EPYC, Intel Xeon).", "HSE06 single point, 4 runs (160 atoms): 406 to 810 s each on 16 vCPUs (AMD EPYC, Intel Xeon)."]}